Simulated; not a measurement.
{"step": "cyclo[CCHCHCHCHCH]* + O* → cyclo[CCCHCHCHCH]* + OH*", "face": "Rh(100)", "about": "Part of a network of reactions for the thermal atomic layer deposition of Rh on itself. The slab was cut from the crystal at rev-vdW-DF2's lattice (a = 3.811 Å), and is 7.6 Å thick, with its lowest 60% of atoms held. In rev-vdW-DF2 its surface energy is 14% above that of the lowest face that was tried, (111). In rev-vdW-DF2's tests of this slab with Cl, CO and an adatom, a finer k-mesh than the energies' moved an energy of adsorption by up to 0.01 eV (0.6%), a wider cell (where the site was the same) by 0.007 eV (0.4%), and more held layers by 0.02 eV (1.1%), where the percentages are of those energies' mean size.", "method": "Plane-wave PAW DFT in our DFT code. rev-vdW-DF2 made the structures and vibrations, from starts that learned potentials proposed, and r²SCAN+rVV10, optB88-vdW and RPBE are single points on those structures. optB88-vdW is close kin to rev-vdW-DF2, so their agreement shows little, and RPBE has no dispersion, so it binds large fragments too weakly. A star marks what is adsorbed. Each fragment is alone in its cell on a clean face, where a film that grows is crowded and rough. Energies are electronic, with no zero-point energy unless they say so. The slab is Rh80, with its lowest 48 atoms held, in a cell of 1.16 nm² by 25 Å, with a dipole correction. Its k-mesh is 2×2 shifted for structures and 3×3 for energies, which are extrapolated from a Gaussian smearing of 0.2 eV. Each energy had a search for lower electronic states. rev-vdW-DF2's also tested for a magnet, and the other methods have spin only where it found one. Wavenumbers are with the slab held still, so by the reduced mass the stretch of a bond to one of its atoms is too low, by up to about half where that atom is much the lighter. Reactants and products are each at their lowest found, and apart, from runs that aren't among those timed here. Atoms count as bonded within 1.22 times the sum of their covalent radii plus 0.1 Å, and hollows of different stacking aren't told apart.", "search": "The learned potential PET-MAD began 18 scans and 40 guesses with the bonds half made, and refined the lowest, which it also tried at 24 other places. Another learned potential climbed from 32 copies of the lowest tops. DFT tried 2 of the lowest paths, and a lower one may exist. Moves between sites and conformers are taken to be faster than the step. One calculator jumped between all these structures, which is the likely cause of any warning on its trajectory's energy.", "known_errors": ["Against 15 barriers of small molecules on Ru, Rh, Ir and NiAl, derived from measurements (three are those of functionals that match molecular beams, one of them RPBE), the mean absolute error was 0.41 eV (46% of the mean size) in rev-vdW-DF2, 0.50 (55%) in r²SCAN+rVV10, 0.35 (39%) in optB88-vdW and 0.16 (18%) in RPBE. On average rev-vdW-DF2 put the 7 from the gas 0.56 eV (77%) too low, the 5 splittings on the surface 0.29 eV (31%) too low and the 3 recombinations 0.28 eV (22%) too high. In rev-vdW-DF2, 29 differences between them of over 0.2 eV (0.87 on average) were 58% off, and 86% had the right sign. So rev-vdW-DF2 missed our pass mark (0.2 eV and 25%, with differences under 50% off and 85% right in sign). RPBE met it. Trends between faces are barely tested. No measured case had a halogen, a precursor or a large ligand, or was on Mo or a silicide.", "A random 162 steps were searched again on PET-MAD alone, about three times as hard and from another seed. In rev-vdW-DF2 its top was over 0.1 eV lower (about 14% of a typical barrier) in 24, and that much higher in 11. Only 10 of the lower ones were converged saddles that lead to the products, and those were at most 0.5 eV lower.", "As a test of the program alone, VASP made r²SCAN+rVV10 single points on the same structures for 1099 steps of smaller fragments without spin. Its barriers differed from our DFT code's by a mean 0.004 eV (0.6% of their mean size), and by at most 0.03."], "outcome": "The top is a saddle that was converged on DFT's forces, with a negative curvature along its mode. DFT relaxations from its two sides gave the structures before and after it. Those could stop at 0.05 eV/Å, so either may be a shelf and no true minimum.", "top_above_the_reactants_eV": {"rev-vdW-DF2": 0.92, "r²SCAN+rVV10": 1.01, "optB88-vdW": 0.93, "RPBE": 0.93, "range": "0.09 eV, 9% of their mean size (0.09 eV without RPBE)"}, "reaction_energy_eV": {"rev-vdW-DF2": -0.08, "r²SCAN+rVV10": -0.05, "optB88-vdW": -0.14, "RPBE": -0.35, "range": "0.30 eV, 194% of their mean size (0.09 eV without RPBE)", "signs": "agree"}, "rates": {"about": "By transition-state theory, at kT/h over the highest in free energy of the top and the two sides, with no tunnelling, diffusion or count of equivalent paths. Where two fragments meet, a constant is per site, and is to be multiplied by both coverages. The adsorbate's atoms vibrate harmonically on a rigid slab, with imaginary modes and those under 50 cm⁻¹ raised to that, which understates the entropy of what is loosely bound.", "°C": [200, 300, 400], "forward": {"rev-vdW-DF2_zero_point_change_to_the_top_eV": -0.12, "rev-vdW-DF2_prefactor_over_the_top_at_300_°C_per_s": "3.8e+12", "log10_rate_constant_per_s": {"rev-vdW-DF2": [4.0, 5.5, 6.6], "r²SCAN+rVV10": [3.1, 4.8, 6.0], "optB88-vdW": [3.9, 5.4, 6.5], "RPBE": [4.0, 5.5, 6.6], "range": [0.9, 0.7, 0.6], "range_without_RPBE": [0.9, 0.7, 0.6]}}, "backward": {"rev-vdW-DF2_zero_point_change_to_the_top_eV": -0.16, "rev-vdW-DF2_prefactor_over_the_top_at_300_°C_per_s": "2.3e+12", "log10_rate_constant_per_s": {"rev-vdW-DF2": [3.4, 5.0, 6.1], "r²SCAN+rVV10": [2.8, 4.5, 5.6], "optB88-vdW": [2.6, 4.3, 5.6], "RPBE": [0.5, 2.6, 4.0], "range": [2.9, 2.4, 2.1], "range_without_RPBE": [0.8, 0.7, 0.5]}}}, "in_rev-vdW-DF2": {"apart": {"cyclo[CCHCHCHCHCH]*": "C to 2 Rh; C to 1 Rh (×5)", "O*": "O to 4 Rh", "cyclo[CCCHCHCHCH]*": "C to 2 Rh (×2); C to 1 Rh (×2)", "OH*": "O to 2 Rh"}, "along_the_path": {"before": {"eV_against_the_top_on_the_structures_mesh": -0.81, "parting_C10–H11_Å": 1.09, "forming_H11–O12_Å": 2.27, "bonded": "C to 2 Rh; C to 1 Rh (×5); O to 2 Rh"}, "top": {"eV_against_the_top_on_the_structures_mesh": 0.0, "parting_C10–H11_Å": 1.47, "forming_H11–O12_Å": 1.15, "bonded": "C to 1 Rh (×6); O to 2 Rh"}, "after": {"eV_against_the_top_on_the_structures_mesh": -0.34, "parting_C10–H11_Å": 2.28, "forming_H11–O12_Å": 0.98, "bonded": "C to 2 Rh (×2); C to 1 Rh (×4); O to 2 Rh"}}, "at_the_top": {"bonds_to_the_slab_Å": {"C1–Rh(s)": [1.94], "C2–Rh(s)": [2.14], "C4–Rh(s)": [2.28], "C6–Rh(s)": [2.19], "C8–Rh(s)": [2.21], "C10–Rh(s)": [2.13], "O12–Rh(s)": [2.0, 2.01]}, "own_bonds_Å": {"C1–C2": 1.45, "C2–C4": 1.46, "C4–C6": 1.43, "C6–C8": 1.46, "C1–C10": 1.39, "C8–C10": 1.43, "H11–O12": 1.15}, "bader_charge_e": -0.85, "bader_charges_e": {"C1": -0.16, "C2": -0.08, "C4": -0.07, "C6": -0.07, "C8": -0.06, "C10": -0.24, "O12": -0.88}, "work_function_eV": {"clean": 5.37, "with_it": 4.85}, "d_band_centre_of_the_bonded_atoms_when_clean_eV": -1.69, "largest_move_of_a_slab_atom_Å": 0.19, "wavenumbers_cm-1": "1027i 91 129 155 289 317 347 379 390 457 472 494 561 619 646 717 780 825 870 897 934 954 978 1091 1117 1152 1236 1267 1315 1345 1361 1410 3022 3042 3055 3068", "structure_Å": "C1 0.00 0.00 1.72; C2 0.11 -1.41 2.06; H3 1.00 -1.81 2.57; C4 -1.18 -2.07 2.23; H5 -1.18 -3.10 2.59; C6 -2.40 -1.33 2.25; H7 -3.30 -1.82 2.65; C8 -2.38 0.13 2.22; H9 -3.23 0.67 2.66; C10 -1.13 0.77 1.95; H11 -0.90 2.21 1.89; O12 -0.75 3.29 1.52; Rh(s) 0.71 0.73 0.07; Rh(s) 0.59 -1.96 0.05; Rh(s) -2.16 -1.99 0.17; Rh(s) -2.19 0.75 0.11; Rh(s) 0.66 3.46 0.10; Rh(s) -2.14 3.48 0.08"}}, "run_times": ["a search for a fragment's poses with the learned potential PET-MAD (91 atoms): 551 s on 16 vCPUs (Intel Xeon).", "a search for a step's saddles with the learned potential PET-MAD (92 atoms): 2,420 s on 16 vCPUs (AMD EPYC).", "rev-vdW-DF2 search for a saddle and its ends in our DFT code, with the learned potential PET-MAD choosing the steps (92 atoms): 789 s on 16 vCPUs (AMD EPYC).", "rev-vdW-DF2 relaxation of a slab in our DFT code (80 atoms): 67 s on 16 vCPUs (Intel Xeon).", "rev-vdW-DF2 single point on a slab in our DFT code, with a search for lower electronic states, 3 runs (80 to 92 atoms): 36 to 509 s each on 16 vCPUs (AMD EPYC).", "r²SCAN+rVV10 single point on a slab in our DFT code, with a search for lower electronic states, 2 runs (80 to 92 atoms): 157 to 310 s each on 16 vCPUs (AMD EPYC, Intel Xeon).", "optB88-vdW single point on a slab in our DFT code, with a search for lower electronic states, 2 runs (80 to 92 atoms): 76 to 129 s each on 16 vCPUs (AMD EPYC, Intel Xeon).", "RPBE single point on a slab in our DFT code, with a search for lower electronic states, 2 runs (80 to 92 atoms): 55 to 153 s each on 16 vCPUs (AMD EPYC, Intel Xeon).", "searches for saddles and their ends with a learned potential, and not DFT (92 atoms): 20 s on one shared H100.", "rev-vdW-DF2 force constants of an adsorbate by finite differences in our DFT code, 2 runs (92 atoms): 872 to 918 s each on 16 vCPUs (AMD EPYC)."]}